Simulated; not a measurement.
{"formula": "Co2NiSb6", "space_group": "P-31m", "property": "electric field gradients and quadrupole couplings", "method": {"name": "r²SCAN", "program": "our DFT code", "known_error": "In our tests on 74 crystals, 83 quadrupole couplings of various elements lay typically 10% from the measured ones, and within 25% four times in five, though small ones can be far off."}, "notes": ["The gradients are for atoms at rest. Vzz is the tensor's principal value of largest size. A coupling is the size of eQVzz/h, for the isotope's tabulated quadrupole moment Q (Stone, IAEA, INDC(NDS)-0833, 2021).", "Spin–orbit coupling is left out, which can move the gradients at and beside Sb. In our tests it moved some heavy elements' by next to nothing, and Bi's in Bi₂Se₃ by over half.", "The gradient at Ni is less sure than the known error says. In our repeats of gradients over 0.3 × 10²¹ V/m² that passed our other checks, our DFT code's and VASP's sizes differed by over a quarter at 17 of 48 sites of Ni and 12 of 44 of Ir, against 4% of all others.", "The remaining notes are on the crystal's structure and ground state.", "r²SCAN puts the magnetic metals Cr, Fe and Co too low in energy beside many of their compounds, so one that has been made can seem unstable, most of all where that element is among its competing phases."], "caution": "Some of these results are doubtful; see the notes after them.", "values": {"sites": {"Co": {"Vzz_1e21_V_per_m2": 1.31, "asymmetry": 0.0, "isotope": "59Co", "quadrupole_coupling_size_MHz": 13.3, "highest_NQR_line_MHz": 2.84}, "Ni": {"Vzz_1e21_V_per_m2": -2.42, "asymmetry": 0.0, "isotope": "61Ni", "quadrupole_coupling_size_MHz": 9.49, "highest_NQR_line_MHz": 4.75}, "Sb": {"Vzz_1e21_V_per_m2": 21.6, "asymmetry": 0.21, "Vzz_axis": "at 78° to its shortest bond (to Co)", "isotope": "121Sb", "quadrupole_coupling_size_MHz": 284, "highest_NQR_line_MHz": 84.3}}}, "structure": {"cell": {"a": 6.493, "c": 5.126}, "sites": [["Co", "2c", "1/3", "2/3", 0], ["Ni", "1b", 0, 0, 0.5], ["Sb", "6k", 0.3489, 0, 0.2583]], "relaxed_in": "r²SCAN", "starting_structure": "a calculated one from the Alexandria database"}, "ground_state": {"method": "r²SCAN", "program": "our DFT code", "energy_above_hull_meV_per_atom": 107, "magnetic_order": "none"}, "notes_on_the_results": {"notes": ["By Löwdin's projections, Sb's p orbital along the axis of Vzz holds 1.01 electrons, and the two across it 1.15 each on average. These counts move charge from anions to cations, so they compare only between sites with like neighbours, and to about 0.03 electron. In our tests an imbalance of under 0.2 electron followed the gradient poorly.", "At Co and Ni, a coarser mesh of k-points may change the gradient by up to a quarter, or by 0.04 × 10²¹ V/m² where it is small."]}, "run_times": {"this_property": ["Our DFT code, r²SCAN single point with electric field gradients, 2 runs (9 atoms): 17 s (2,704 k-points) and 25 s (1,300 k-points) on 16 vCPUs.", "Our DFT code, r²SCAN single point (9 atoms, 640 k-points): 59 s on 4 vCPUs (Intel Xeon).", "Together these used 15 vCPU-minutes."]}}